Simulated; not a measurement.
{"material": "Ir(001) on WO₃(−101) (monoclinic tungsten trioxide structure)", "family": "metal films on oxides and halides", "design": {"metal": "Ir(001)", "substrate": "WO3(-101)"}, "interface": "Ir(001) on WO₃(−101) (monoclinic tungsten trioxide structure)", "metal_structure": "fcc", "model": "A clean film on a clean face, at 0 K. It is strained to a common cell with at least six of its atoms to a layer, and never to a smaller one or a multiple of that, even where the two lattices match, so it usually meets the face at many different sites. The work of adhesion is the work to part them, or twice the metal's surface energy if that is less. The contact angle follows from it by the Young–Dupré equation.", "method": "r²SCAN+rVV10 with PAW at 450 eV, in the DFT code. The learned potential PET-MAD searched for the face's reconstruction and the film's placing, and DFT relaxed the lowest that it found, with the ceramic's lower half held and the film's outer layers rigid. There is no dipole correction. Each material's crystal and surface energy, and an insulator's band edges, were calculated once beforehand, and aren't among this design's timed runs.", "check_against_measurements": {"summary": "The work of adhesion was compared with published wetting, mostly read at second hand (Harding 1970, Ogino 1973, Li 1992, Gladkikh 2015, and others). Nearly all is of liquid drops, whose works were divided by 0.78, the median ratio of the liquids' measured tensions to the calculated surface energies. On 46 pairs, changes were 0.73 J/m² off, against 0.84 for predicting none, but changes of substrate alone were no better than predicting none, and Fe, Co and Ni on silica came out about 1 J/m² too low. So the least change is supported only for a change of metal. A single contact angle, fitted to all pairs, does better, at 0.60. Pairs that reacted in the laboratory were left out, though some are allowed here, such as Ti on MgO. The angle was not scored, and the height and the barrier are unchecked. Three pairs that were found later, on Y₂O₃ and BaTiO₃, were missed by 0.4 to 0.6 J/m², and leave those figures nearly as they are. Only 16 of the listed crystals were compared, so the rest are unchecked, as are films of Sb, Bi and compounds.", "properties": {"work of adhesion": {"bar": "missed, with an error in a change of 0.73 J/m² where at most 0.45 was allowed, and 73% of signs right where 80% were needed", "least_change_taken_as_resolved": "0.8 J/m²"}}, "failed": {"a work of adhesion's change between two substrates": "an error in a change of 0.68 J/m², against a bar of 0.45 and 0.60 for predicting no change"}}, "warnings": ["A barrier below about 1 eV may be no barrier at all, since r²SCAN's Fermi level stops near its own conduction edge, which lies up to 0.8 eV below HSE06's.", "There is no Hubbard U, and no spin unless the metal is a magnet, so electrons that pass to the oxide's cations are poorly described."], "caution": "Some of these results are doubtful; see the notes after them.", "work_of_adhesion_J_per_m2": 0.82, "work_to_part_J_per_m2": 0.82, "work_to_part_before_sides_relax_J_per_m2": 1.68, "work_to_part_by_PET_MAD_J_per_m2": 0.66, "given_back_as_sides_relax_J_per_m2": {"film": 0.07, "ceramic": 0.79}, "contact_angle_degrees": 140, "metal_surface_energy_J_per_m2": 3.55, "ceramic_surface_energy_mean_of_both_faces_J_per_m2": 0.78, "first_layer_above_highest_ceramic_atom_angstrom": 1.57, "first_layer_to_nearest_ceramic_atom": {"Ir–W": {"least_angstrom": 3.67, "mean_angstrom": 4.14, "film_atoms": 8, "film_atoms_near_the_least": 4, "near_means_within_angstrom": 0.35}, "Ir–O": {"least_angstrom": 2.08, "mean_angstrom": 2.76, "film_atoms": 8, "film_atoms_near_the_least": 4, "near_means_within_angstrom": 0.35}}, "in_the_top_angstrom_of_a_cell_of_the_bare_face": "2 O", "area_angstrom2": 56.6, "film_principal_strains": [-0.0064, -0.0308], "angle_as_laid_between_film_shortest_in_plane_bond_and_face_shortest_repeat_degrees": 45.7, "k_mesh": [4, 3, 1], "electron_barrier_with_HSE06_edges_eV": 0.06, "ceramic_HSE06_gap_on_its_mesh_eV": 3.1, "barrier_range_over_the_middle_atoms_eV": 0.61, "barrier_definition": "The bulk's HSE06 conduction edge, lined up on the electrostatic potential at the slab's middle atoms, less the slab's r²SCAN+rVV10 Fermi level. The range is the span of those atoms' line-ups. That span is between single sites of a thin, relaxed slab, and isn't the mean's error. In 173 test designs the innermost atoms alone moved the mean by at most about 0.25 eV.", "bulk_HSE06_and_r2SCAN_edges_seconds_on_16_CPUs": 1172, "crystals": ["WO₃ is indexed in P21/c, with a = 7.277 Å, b = 7.432 Å, c = 10.402 Å, β = 132.9°, as DFT relaxed it. It started from the Crystallography Open Database's entry 2106382, which PET-MAD relaxed first."], "structure_relaxed_by_PET_MAD": {"cell_angstrom": [[0.0, 7.432, 0.0], [-7.619, 0.0, 0.0], [0.0, 0.0, 34.944]], "elements": ["W", "W", "O", "O", "O", "O", "O", "O", "O", "O", "O", "O", "O", "O", "W", "W", "W", "W", "O", "O", "O", "O", "O", "O", "O", "O", "O", "O", "O", "O", "W", "W", "W", "W", "O", "O", "O", "O", "O", "O", "O", "O", "O", "O", "O", "O", "W", "W", "W", "W", "O", "O", "O", "O", "O", "O", "O", "O", "O", "O", "O", "O", "W", "W", "Ir", "Ir", "Ir", "Ir", "Ir", "Ir", "Ir", "Ir", "Ir", "Ir", "Ir", "Ir", "Ir", "Ir", "Ir", "Ir", "Ir", "Ir", "Ir", "Ir", "Ir", "Ir", "Ir", "Ir", "Ir", "Ir", "Ir", "Ir", "Ir", "Ir", "Ir", "Ir"], "positions_angstrom": [[-3.199, 3.783, 7.18], [-3.421, 0.087, 7.182], [-3.081, 5.615, 7.352], [-3.549, 0.102, 5.5], [-3.116, 3.643, 5.501], [-3.531, 1.896, 7.521], [-4.948, 3.947, 8.006], [-5.064, 7.19, 8.013], [-1.636, 0.184, 7.977], [-1.534, 3.516, 8.002], [-1.716, 5.498, 9.701], [-7.039, 3.962, 9.605], [-7.199, 7.054, 9.626], [-5.478, 1.789, 9.605], [-1.616, 7.284, 9.821], [-5.035, 3.512, 9.832], [-5.47, 7.227, 9.907], [-1.115, 3.585, 9.886], [-4.997, 5.517, 10.19], [-3.28, 3.38, 10.058], [-3.351, 0.192, 10.033], [-1.067, 1.796, 10.076], [-1.172, 7.16, 11.707], [-1.157, 3.978, 11.703], [-5.533, 3.433, 11.713], [-5.512, 0.277, 11.705], [-5.001, 5.64, 13.18], [-3.254, 0.377, 13.228], [-3.35, 3.508, 13.229], [-1.046, 1.931, 13.272], [-5.446, 3.93, 13.497], [-1.131, 0.16, 13.502], [-1.663, 3.876, 13.569], [-4.968, 0.214, 13.574], [-1.73, 5.646, 13.83], [-7.062, 7.248, 13.878], [-7.157, 4.075, 13.878], [-5.39, 1.927, 13.907], [-4.85, 4.014, 15.428], [-4.848, 7.183, 15.427], [-1.682, 0.298, 15.432], [-1.656, 3.46, 15.438], [-1.45, 5.579, 17.093], [-7.044, 3.768, 16.97], [-7.102, 7.39, 16.957], [-5.171, 1.864, 17.077], [-1.582, 7.432, 17.208], [-4.951, 3.713, 17.203], [-5.343, 7.393, 17.191], [-1.183, 3.681, 17.202], [-5.172, 5.582, 17.582], [-3.221, 3.677, 17.615], [-3.309, 0.053, 17.622], [-1.263, 1.863, 17.57], [-0.962, 7.214, 19.182], [-0.916, 3.993, 19.203], [-5.575, 3.489, 19.191], [-5.615, 0.276, 19.187], [-6.766, 5.614, 20.27], [-7.094, 7.448, 22.036], [-7.027, 3.748, 22.041], [-7.387, 1.889, 20.284], [-7.04, 3.758, 20.184], [-7.107, 0.042, 20.169], [-4.175, 8.388, 23.716], [-2.326, 6.522, 23.717], [-8.068, 8.41, 23.648], [-6.06, 6.51, 23.648], [-4.175, 4.674, 23.714], [-2.328, 10.238, 23.715], [-8.066, 4.687, 23.648], [-6.054, 10.222, 23.653], [-4.225, 10.25, 25.581], [-2.281, 8.38, 25.582], [-8.008, 10.228, 25.561], [-6.116, 8.399, 25.56], [-4.228, 6.532, 25.578], [-2.279, 4.663, 25.579], [-8.007, 6.513, 25.56], [-6.116, 4.683, 25.56], [-4.206, 8.385, 27.527], [-2.301, 6.527, 27.527], [-8.015, 8.385, 27.527], [-6.11, 6.527, 27.527], [-4.206, 4.669, 27.527], [-2.301, 10.244, 27.527], [-8.015, 4.669, 27.527], [-6.11, 10.244, 27.527], [-4.206, 10.244, 29.444], [-2.301, 8.385, 29.444], [-8.015, 10.244, 29.444], [-6.11, 8.385, 29.444], [-4.206, 6.527, 29.444], [-2.301, 4.669, 29.444], [-8.015, 6.527, 29.444], [-6.11, 4.669, 29.444]]}, "structure_relaxed_by_DFT": {"cell_angstrom": [[0.0, 7.432, 0.0], [-7.619, 0.0, 0.0], [0.0, 0.0, 34.944]], "elements": ["W", "W", "O", "O", "O", "O", "O", "O", "O", "O", "O", "O", "O", "O", "W", "W", "W", "W", "O", "O", "O", "O", "O", "O", "O", "O", "O", "O", "O", "O", "W", "W", "W", "W", "O", "O", "O", "O", "O", "O", "O", "O", "O", "O", "O", "O", "W", "W", "W", "W", "O", "O", "O", "O", "O", "O", "O", "O", "O", "O", "O", "O", "W", "W", "Ir", "Ir", "Ir", "Ir", "Ir", "Ir", "Ir", "Ir", "Ir", "Ir", "Ir", "Ir", "Ir", "Ir", "Ir", "Ir", "Ir", "Ir", "Ir", "Ir", "Ir", "Ir", "Ir", "Ir", "Ir", "Ir", "Ir", "Ir", "Ir", "Ir", "Ir", "Ir"], "positions_angstrom": [[-3.199, 3.783, 7.18], [-3.421, 0.087, 7.182], [-3.081, 5.615, 7.352], [-3.549, 0.102, 5.5], [-3.116, 3.643, 5.501], [-3.531, 1.896, 7.521], [-4.948, 3.947, 8.006], [-5.064, 7.19, 8.013], [-1.636, 0.184, 7.977], [-1.534, 3.516, 8.002], [-1.716, 5.498, 9.701], [-7.039, 3.962, 9.605], [-7.199, 7.054, 9.626], [-5.478, 1.789, 9.605], [-1.616, 7.284, 9.821], [-5.035, 3.512, 9.832], [-5.47, 7.227, 9.907], [-1.115, 3.585, 9.886], [-4.997, 5.517, 10.19], [-3.28, 3.38, 10.058], [-3.351, 0.192, 10.033], [-1.067, 1.796, 10.076], [-1.172, 7.16, 11.707], [-1.157, 3.978, 11.703], [-5.533, 3.433, 11.713], [-5.512, 0.277, 11.705], [-5.001, 5.64, 13.18], [-3.254, 0.377, 13.228], [-3.35, 3.508, 13.229], [-1.046, 1.931, 13.272], [-5.446, 3.93, 13.497], [-1.131, 0.16, 13.502], [-1.663, 3.876, 13.569], [-4.968, 0.214, 13.574], [-1.733, 5.656, 13.794], [-7.057, 7.237, 13.858], [-7.163, 4.083, 13.857], [-5.406, 1.935, 13.882], [-4.855, 4.028, 15.392], [-4.828, 7.186, 15.39], [-1.676, 0.31, 15.397], [-1.674, 3.47, 15.402], [-1.583, 5.591, 17.036], [-7.059, 3.892, 16.934], [-7.108, 7.287, 16.924], [-5.261, 1.873, 16.959], [-1.614, 7.464, 17.208], [-4.938, 3.713, 17.195], [-5.362, 7.409, 17.173], [-1.182, 3.729, 17.189], [-5.058, 5.592, 17.524], [-3.222, 3.575, 17.62], [-3.33, 0.178, 17.626], [-1.183, 1.875, 17.478], [-0.992, 7.222, 19.125], [-0.948, 4.013, 19.164], [-5.585, 3.484, 19.112], [-5.619, 0.302, 19.133], [-6.763, 5.622, 20.178], [-7.09, 7.454, 21.976], [-7.032, 3.763, 21.984], [-7.407, 1.899, 20.211], [-7.054, 3.761, 20.124], [-7.118, 0.045, 20.112], [-4.181, 8.39, 23.585], [-2.328, 6.533, 23.586], [-8.091, 8.426, 23.52], [-6.041, 6.504, 23.518], [-4.182, 4.676, 23.586], [-2.327, 10.25, 23.585], [-8.091, 4.707, 23.517], [-6.035, 10.214, 23.518], [-4.224, 10.255, 25.441], [-2.285, 8.387, 25.44], [-8.012, 10.233, 25.435], [-6.116, 8.409, 25.433], [-4.226, 6.539, 25.439], [-2.283, 4.671, 25.439], [-8.012, 6.518, 25.433], [-6.117, 4.692, 25.434], [-4.207, 8.392, 27.396], [-2.302, 6.534, 27.396], [-8.017, 8.392, 27.396], [-6.112, 6.534, 27.396], [-4.207, 4.676, 27.396], [-2.302, 10.25, 27.396], [-8.017, 4.676, 27.396], [-6.112, 10.25, 27.396], [-4.207, 10.25, 29.314], [-2.302, 8.392, 29.314], [-8.017, 10.25, 29.314], [-6.112, 8.392, 29.314], [-4.207, 6.534, 29.314], [-2.302, 4.676, 29.314], [-8.017, 6.534, 29.314], [-6.112, 4.676, 29.314]]}, "notes_on_the_results": {"warnings": ["The ceramic's top, from which the height is taken, is at its highest O, and 0.41 Å above the bare face's. Of the atoms in its outer 1 Å, 2 of 2 O have risen by 0.41 Å."]}, "run_times": ["search of a film's placings with PET-MAD (96 atoms): 134 s on 16 vCPUs (AMD EPYC).", "r²SCAN+rVV10 relaxation of a slab, 5 runs (32 to 96 atoms): 78 to 531 s each on 16 vCPUs (AMD EPYC, Intel Xeon).", "r²SCAN+rVV10 levels of a slab (96 atoms): 79 s on 16 vCPUs (AMD EPYC)."]}